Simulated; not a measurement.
{"material": "AlN with Li on 4.17% of the cation sites and V on 4.17% of the cation sites, stress-free", "wanted": "its permittivity, stiffness and piezoelectric constants", "series": ["AlN with 2 Li on cation sites and 2 X on cation sites, in a cell of 48 formula units, stress-free: the element X changes", "AlN with n Li on cation sites and n V on cation sites, in a cell of 48 formula units, stress-free: the number n changes"], "method": "Plane-wave PAW DFT in our DFT code, at 0 K, in a neutral periodic cell of 48 formula units, Al44Li2V2N48, with a smooth cutoff centred at 570 eV (510 in HSE06). Structures were searched with the learned potential PET-MAD, and relaxed on the forces of r²SCAN+rVV10. The cations are in one fixed quasi-random arrangement. The cell's a and c are relaxed, and it keeps its hexagonal shape. Values in r²SCAN, PBEsol, LDA and HSE06 are each relaxed again in that functional, on its own lattice. Gaps are between the last filled and the first empty level on four k-points that include Γ, after a search for lower electronic states. Optical permittivities and Born charges are by perturbation theory, on k-points that our DFT code refines. The ions' harmonic response, the stiffness and the Berry phases are by finite differences on the k-point (¼, ¼, ¼), and in HSE06 on those four points.", "definitions": "Permittivities are relative and at fixed strain, stiffnesses are at fixed field, and piezoelectric constants are the proper ones. All are those of one domain, with no part from moving walls, hopping defects or a change of phase. Axis 3 is c, from a cation to the anion that it bonds along c, and the tensors are averaged about it. d33f = e33/C33 and e31f = e31 − e33·C13/C33 are a clamped film's, kt² = e33²/(e33² + ε₀·ε33·C33), and the sound speed is the longitudinal one at open circuit. The effective polar frequency is that at which one vibration with all the Born charges' strength would give the ions' part of the permittivity. The shifts are means along axis 3, for a field or a strain along it, and linearity is tested only there. Coordinations are Hoppe's effective ones.", "known_errors": ["Mean errors of r²SCAN+rVV10 against measurements at room temperature, with marks that were set beforehand: undoped wurtzites' stiffness, 5% on 15 values (mark 10%); undoped wurtzites' piezoelectric constants, 17% on 6 values (mark 20%); undoped wurtzites' static permittivity, 8% on 5 values (mark 15%); AlScN's stiffness, 5% on 14 values (mark 10%) and 8% on 6 changes with doping (mark 50%); AlScN's piezoelectric constants e, 10% on 11 values (mark 20%) and 22% on 2 changes with doping (mark 50%); AlScN's piezoelectric constants d, 13% on 7 values (mark 30%); d33 in wurtzite alloys other than AlScN, 57% on 4 values (mark 30%), which misses; their gain in d33, 37% on 6 changes with doping (mark 50%); AlN alloys' coupling, 36% on 7 values (mark 30%) and 65% on 2 changes with doping (mark 50%), which misses; AlN alloys' sound speed, 6% on 5 values (mark 7%) and 20% on 3 changes with doping (mark 50%); AlN alloys' static permittivity, 19% on 8 values (mark 20%); wurtzites' optical permittivity, 12% on 11 values (mark 10%) and 37% on 5 changes with doping (mark 50%), which misses.", "For AlN and its alloys alone, the sizes were off by these amounts: static permittivity −35 to +15% (9 values); constants e −13 to +24% (14 values); constants d −22 to +28% (9 values); coupling −4 to +94% (7 values); stiffness −16 to +14% (19 values); optical permittivity −6 to −3% (3 values).", "Most alloys' measured values are films' or resonators', and laboratories differ by up to about half, so that error may not all be the method's. Strained films, GaN's piezoelectric constants and hosts other than AlN, GaN and ZnO weren't checked against measurements.", "Against denser k-meshes, in three alloys, the semilocal permittivities, stiffnesses and e33 moved by 0.2% at most, and the shears' e by under 2%.", "In 8 polar cells VASP, along our DFT code's patterns of shifts, differed on average by 12.6% in the ions' part of ε33, 1.2% in e33 and 0.3% in C33.", "In 12 nitride alloys, the standard deviation between two or three quasi-random arrangements was 0 to 8% in e33, 1 to 12% in d33f and 0 to 5% in ε33."], "phases": {"wurtzite": {"static_permittivity_33": {"r²SCAN+rVV10": 10.58, "r²SCAN": 10.6, "PBEsol": 11.45, "LDA": 11.16, "HSE06": 10.54}, "static_permittivity_11": {"r²SCAN+rVV10": 8.57, "r²SCAN": 8.6, "PBEsol": 9.2, "LDA": 8.99, "HSE06": 8.5}, "optical_permittivity_33": {"r²SCAN+rVV10": 4.83, "r²SCAN": 4.81, "PBEsol": 5.32, "LDA": 5.23, "HSE06": 4.61}, "optical_permittivity_11": {"r²SCAN+rVV10": 4.56, "r²SCAN": 4.54, "PBEsol": 4.98, "LDA": 4.9, "HSE06": 4.38}, "e33_C_per_m2": {"r²SCAN+rVV10": 1.62, "r²SCAN": 1.56, "PBEsol": 1.72, "LDA": 1.79, "HSE06": 1.62}, "e31_C_per_m2": {"r²SCAN+rVV10": -0.57, "r²SCAN": -0.55, "PBEsol": -0.62, "LDA": -0.65, "HSE06": -0.56}, "e15_C_per_m2": {"r²SCAN+rVV10": -0.27, "r²SCAN": -0.25, "PBEsol": -0.29, "LDA": -0.31, "HSE06": -0.26}, "d33_pm_per_V": {"r²SCAN+rVV10": 6.3, "r²SCAN": 6.0, "PBEsol": 7.6, "LDA": 7.6, "HSE06": 6.4}, "d31_pm_per_V": {"r²SCAN+rVV10": -2.4, "r²SCAN": -2.3, "PBEsol": -3.0, "LDA": -3.0, "HSE06": -2.4}, "d15_pm_per_V": {"r²SCAN+rVV10": -2.3, "r²SCAN": -2.2, "PBEsol": -2.8, "LDA": -2.9, "HSE06": -2.3}, "d33f_pm_per_V": {"r²SCAN+rVV10": 4.76, "r²SCAN": 4.6, "PBEsol": 5.54, "LDA": 5.53, "HSE06": 4.79}, "e31f_C_per_m2": {"r²SCAN+rVV10": -1.08, "r²SCAN": -1.03, "PBEsol": -1.21, "LDA": -1.27, "HSE06": -1.08}, "thickness_coupling_kt2_percent": {"r²SCAN+rVV10": 7.6, "r²SCAN": 7.1, "PBEsol": 8.6, "LDA": 9.1, "HSE06": 7.7}, "C33_GPa": {"r²SCAN+rVV10": 340, "r²SCAN": 340, "PBEsol": 311, "LDA": 324, "HSE06": 338}, "C11_GPa": {"r²SCAN+rVV10": 377, "r²SCAN": 375, "PBEsol": 348, "LDA": 365, "HSE06": 376}, "C12_GPa": {"r²SCAN+rVV10": 136, "r²SCAN": 133, "PBEsol": 132, "LDA": 140, "HSE06": 136}, "C13_GPa": {"r²SCAN+rVV10": 107, "r²SCAN": 105, "PBEsol": 107, "LDA": 113, "HSE06": 109}, "C44_GPa": {"r²SCAN+rVV10": 114, "r²SCAN": 114, "PBEsol": 103, "LDA": 107, "HSE06": 114}, "sound_speed_along_c_km_per_s": {"r²SCAN+rVV10": 10.61, "r²SCAN": 10.6, "PBEsol": 10.23, "LDA": 10.35, "HSE06": 10.57}, "gap_eV": {"r²SCAN+rVV10": 1.26, "r²SCAN": 1.25, "PBEsol": 1.07, "LDA": 1.05, "HSE06": 2.39}, "lattice_constants_A": {"r²SCAN+rVV10": [3.115, 4.969], "r²SCAN": [3.118, 4.976], "PBEsol": [3.124, 4.976], "LDA": [3.099, 4.936], "HSE06": [3.115, 4.964]}, "what_explains_them_in_r²SCAN+rVV10": {"c_over_a": 1.595, "mean_u": 0.3826, "least_and_most_buckling_of_a_column_A": [0.48, 0.65], "volume_per_cation_site_A3": 20.87, "density_g_per_cm3": 3.274, "by_element": {"Al": {"coordination": 3.9, "bond_A": 1.886, "bader_charge_e": 2.5, "born_charge_11_33_e": [2.58, 2.74], "shift_against_N_pm_per_MV_per_cm": 0.24, "shift_against_N_pm_per_percent_of_strain": 0.99}, "Li": {"coordination": 3.9, "bond_A": 2.03, "bader_charge_e": 0.87, "born_charge_11_33_e": [0.91, 1.03], "shift_against_N_pm_per_MV_per_cm": 0.22, "shift_against_N_pm_per_percent_of_strain": 0.73}, "V": {"coordination": 3.9, "bond_A": 1.821, "bader_charge_e": 2.02, "born_charge_11_33_e": [2.96, 3.63], "shift_against_N_pm_per_MV_per_cm": 0.17, "shift_against_N_pm_per_percent_of_strain": 1.2}, "N": {"coordination": 3.9, "bond_A": 1.887, "bader_charge_e": -2.41, "born_charge_11_33_e": [-2.53, -2.71]}}, "effective_polar_frequency_11_33_per_cm": [647, 578], "ions'_part_of_the_permittivity_33": {"linear": 5.74, "between fields of ±1 MV/cm": 5.74}, "with_the_ions_clamped": {"e33_C_per_m2": -0.47, "C33_GPa": 454}, "ions'_part_of_e33_C_per_m2": {"linear": 2.09, "between strains of ±0.5%": 2.09}}}}, "changes": {"from": "AlN, stress-free", "the wurtzite phase's static permittivity along c": {"r²SCAN+rVV10": 1.43, "r²SCAN": 1.43, "PBEsol": 1.66, "LDA": 1.63, "HSE06": 1.39, "methods_agree_on_the_sign": "yes"}, "the wurtzite phase's e33, in C/m²": {"r²SCAN+rVV10": 0.11, "r²SCAN": 0.1, "PBEsol": 0.13, "LDA": 0.15, "HSE06": 0.09, "methods_agree_on_the_sign": "yes"}, "the wurtzite phase's d33 with its plane clamped, in pm/V": {"r²SCAN+rVV10": 0.84, "r²SCAN": 0.79, "PBEsol": 1.06, "LDA": 1.1, "HSE06": 0.77, "methods_agree_on_the_sign": "yes"}, "the wurtzite phase's thickness coupling kt², in %": {"r²SCAN+rVV10": 0.8, "r²SCAN": 0.7, "PBEsol": 1.0, "LDA": 1.2, "HSE06": 0.6, "methods_agree_on_the_sign": "yes"}, "the wurtzite phase's C33, in GPa": {"r²SCAN+rVV10": -44, "r²SCAN": -44, "PBEsol": -43, "LDA": -47, "HSE06": -43, "methods_agree_on_the_sign": "yes"}}, "r²SCAN+rVV10_structure_of_the_wurtzite_phase": {"cell_A": [[9.344, 0.0, 0.0], [0.0, 10.79, 0.0], [0.0, 0.0, 9.937]], "fractional_positions": {"Al": "0.0005 0.0004 0.0002; 0.1680 0.2492 0.9986; 0.0005 0.1666 0.2500; 0.1661 0.4143 0.2467; 0.0038 0.9997 0.5004; 0.1701 0.2430 0.5019; 0.0001 0.1664 0.7502; 0.1645 0.4131 0.7497; 0.0005 0.4994 0.9988; 0.1660 0.7509 0.9990; 0.0041 0.6646 0.2528; 0.1675 0.9181 0.2539; 0.9953 0.5006 0.5050; 0.1615 0.7550 0.5031; 0.9995 0.6661 0.7506; 0.1681 0.9190 0.7501; 0.3330 0.0002 0.9947; 0.5002 0.2512 0.9973; 0.3335 0.1656 0.2520; 0.4952 0.4133 0.2430; 0.4966 0.2428 0.5057; 0.3370 0.1639 0.7489; 0.3352 0.4988 0.9993; 0.5008 0.7499 0.9937; 0.3290 0.6650 0.2481; 0.4996 0.9234 0.2547; 0.4983 0.7571 0.5023; 0.3331 0.6709 0.7491; 0.4983 0.9200 0.7489; 0.6667 0.0007 0.9994; 0.8328 0.2490 0.9990; 0.6662 0.1671 0.2506; 0.8380 0.4138 0.2515; 0.6640 0.0002 0.5018; 0.8331 0.2476 0.5019; 0.6637 0.1674 0.7492; 0.8312 0.4163 0.7501; 0.6654 0.4993 0.9908; 0.8335 0.7511 0.9949; 0.8329 0.9232 0.2538; 0.6689 0.4955 0.5065; 0.8376 0.7551 0.5016; 0.6683 0.6658 0.7487; 0.8340 0.9189 0.7500", "Li": "0.3325 0.0008 0.5023; 0.5067 0.4125 0.7514", "V": "0.3314 0.5003 0.4985; 0.6670 0.6667 0.2491", "N": "0.9991 0.0002 0.1905; 0.1653 0.2505 0.1895; 0.0001 0.1678 0.4407; 0.1675 0.4205 0.4422; 0.9998 0.0007 0.6919; 0.1665 0.2497 0.6915; 0.0001 0.1670 0.9414; 0.1678 0.4179 0.9399; 0.0004 0.5000 0.1914; 0.1666 0.7489 0.1905; 0.9979 0.6643 0.4421; 0.1557 0.9103 0.4375; 0.0008 0.4992 0.6934; 0.1651 0.7496 0.6927; 0.9990 0.6663 0.9427; 0.1639 0.9151 0.9432; 0.3334 0.9986 0.1882; 0.5016 0.2488 0.1907; 0.3329 0.1790 0.4349; 0.4973 0.4214 0.4402; 0.3323 0.9981 0.7075; 0.5002 0.2410 0.6893; 0.3334 0.1681 0.9431; 0.5002 0.4183 0.9580; 0.3303 0.5008 0.1934; 0.5036 0.7452 0.1925; 0.3327 0.6643 0.4417; 0.5116 0.9111 0.4369; 0.3207 0.5070 0.6731; 0.5013 0.7491 0.6906; 0.3333 0.6661 0.9402; 0.5025 0.9145 0.9434; 0.6674 0.0005 0.1900; 0.8331 0.2507 0.1906; 0.6675 0.1674 0.4404; 0.8335 0.4152 0.4402; 0.6685 0.9989 0.6926; 0.8340 0.2501 0.6920; 0.6675 0.1662 0.9414; 0.8339 0.4168 0.9430; 0.6686 0.5060 0.1954; 0.8294 0.7480 0.1939; 0.6672 0.6652 0.4316; 0.8334 0.9185 0.4420; 0.6786 0.5071 0.6880; 0.8343 0.7519 0.6909; 0.6680 0.6673 0.9419; 0.8338 0.9164 0.9424"}}, "run_times": ["one phase's search with PET-MAD, and its r²SCAN+rVV10 relaxations in our DFT code, 2 runs (96 atoms): 79 to 125 s each on 8 vCPUs (AMD EPYC).", "r²SCAN+rVV10 relaxations and responses to fields and strains, for 1 phase, in our DFT code (96 atoms): 72 s on one H100.", "the phases relaxed again in r²SCAN, in our DFT code, with steps from PET-MAD (96 atoms): 43 s on 8 vCPUs (AMD EPYC).", "r²SCAN relaxations and responses to fields and strains, for 1 phase, in our DFT code (96 atoms): 37 s on one H100.", "the phases relaxed again in PBEsol, in our DFT code, with steps from PET-MAD (96 atoms): 72 s on 8 vCPUs (Intel Xeon).", "PBEsol relaxations and responses to fields and strains, for 1 phase, in our DFT code (96 atoms): 37 s on one H100.", "the phases relaxed again in LDA, in our DFT code, with steps from PET-MAD (96 atoms): 67 s on 8 vCPUs (Intel Xeon).", "LDA relaxations and responses to fields and strains, for 1 phase, in our DFT code (96 atoms): 28 s on one H100.", "HSE06 relaxations and responses to fields and strains, for 1 phase, in our DFT code (96 atoms): 134 s on one H100."]}